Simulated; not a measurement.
{"formula": "Ni2Te2BrCl", "space_group": "Pmm2", "property": "band gap", "method": {"name": "HSE06, without phonons or spin–orbit coupling", "program": "dft", "known_error": "In our tests HSE06 left no gap in two magnets that are measured to have one of about 1 eV or more."}, "notes": ["The calculation keeps the crystal's symmetry, so it could miss a gap that needs orbitals or charges to order, or atoms to pair.", "The remaining notes are on the crystal's structure and ground state.", "Without a U, r²SCAN+rVV10 can turn an insulating oxide or halide with moments into a metal.", "r²SCAN+rVV10 can give a metal moments that are too large, or that the real one lacks, and can choose the wrong order."], "caution": "The crystal's structure or ground state is in some doubt; see the notes after the results.", "values": {"band_gap_eV": 0.0, "sizes_of_the_largest_moments_within_atomic_spheres_μB": {"Ni": 1.22}}, "structure": {"cell": {"a": 3.495, "b": 5.379, "c": 7.167}, "sites": [["Ni", "1a", 0, 0, 0], ["Ni", "1d", 0.5, 0.5, 0.2881], ["Te", "1b", 0, 0.5, 0.0392], ["Te", "1c", 0.5, 0, 0.2545], ["Br", "1b", 0, 0.5, 0.5183], ["Cl", "1c", 0.5, 0, 0.7882]], "relaxed_in": "r²SCAN+rVV10", "starting_structure": "a calculated one, made by putting other elements into a structure from the Materials Project or the Crystallography Open Database and relaxing it with the learned potential PET-OMat"}, "ground_state": {"method": "r²SCAN+rVV10", "program": "dft", "energy_above_hull_meV_per_atom": 119, "band_gap_eV": 0.0, "band_gap_with_spin_orbit_eV": 0.0, "magnetic_order": "ferrimagnetic", "kind_of_order_is_decided_in_this_method": false}, "notes_on_the_results": {"notes": ["Neither spin has a gap at the Fermi level in HSE06.", "The remaining notes are on the crystal's structure and ground state.", "The crystal's relaxation moved far from the starting structure.", "In its magnetic order, a distortion shifts atoms by up to 0.09 Å, which is averaged out in the structure that is given."]}, "run_times": {"this_property": ["HSE06 single point with band energies, 2 runs (12 atoms, 63 k-points, bands at 9 k-points, spin-polarised): 2.1 to 2.5 min each on 16 vCPUs (AMD EPYC).", "PBEsol+U single point, 5 runs (12 atoms, 15 k-points, spin-polarised): 12 to 15 s each on 4 vCPUs, summing to 69 s.", "PBEsol+U search for the lowest filling of the orbitals (12 atoms, 15 k-points, spin-polarised, light settings): 85 s on 4 vCPUs (AMD EPYC).", "PBEsol+U single point (12 atoms, 15 k-points, spin-polarised): 24 s on 4 vCPUs (AMD EPYC).", "Together these used 85 vCPU-minutes."]}}